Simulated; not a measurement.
{"formula": "As2Te3", "space_group": "R-3m", "property": "point defect", "of": {"defect": "Te vacancy", "site": ["Te", "6c", 0, 0, 0.2188]}, "method": {"name": "r²SCAN+rVV10 supercell at one k-point, searched from several starting structures in PBEsol, corrected for its size, and set against HSE06's band edges", "program": "VASP 6.6.1, with our DFT code for the band edges and the permittivity, and pydefect 0.10.1 for the correction", "known_error": "Seven anion vacancies' levels were 0.6 eV from measured ones on average; formation energies were 0.5 eV off for Schottky and Frenkel pairs, nearly all in halides, and a like calculation of neutral oxygen vacancies was 0.8 eV off."}, "notes": ["The remaining notes are on the crystal's structure and ground state.", "A real form can lie above another if it is made at high pressure or temperature. DFT can also misrank two forms, as r²SCAN puts rutile above anatase, and hcp Co above bcc.", "The ground state's two gaps alone don't show whether spin–orbit coupling has inverted the bands."], "caution": "Some of these results are doubtful; see the notes after them.", "values": {"host_band_gap_eV": 0.52, "stable_charges": [2, 0], "further_charges_may_be_stable": true, "transition_levels": [{"charges": "+2/0", "above_valence_band_eV": 0.29, "below_conduction_band_eV": 0.23}], "formation_energy_with_fermi_level_at_valence_band_top_eV": {"+2": 0.21, "0": 0.8}, "formation_energy_with_fermi_level_in_mid_gap_eV": 0.73, "growth_for_these_energies": {"favours_the_defect": "most", "chemical_potentials_from_elements_at_0_K_eV": {"Te": 0.0}, "in_equilibrium_with": ["the phases into which the crystal would decompose, in its place", "elemental As"]}}, "structure": {"cell": {"a": 4.048, "c": 29.965}, "sites": [["As", "6c", 0, 0, 0.3949], ["Te", "3a", 0, 0, 0], ["Te", "6c", 0, 0, 0.2188]], "relaxed_in": "r²SCAN+rVV10", "starting_structure": "a calculated one from the Materials Project"}, "ground_state": {"method": "r²SCAN+rVV10", "program": "our DFT code", "energy_above_hull_meV_per_atom": 17, "magnetic_order": "none"}, "notes_on_the_results": {"notes": ["Charges from +2 to 0 were calculated, in a supercell of 50 atoms whose images lie 10.7 Å apart. There, at one mean-value k-point, away from Γ, VASP relaxed eight defect structures with PBEsol, and then, with r²SCAN+rVV10, the best at each charge that the defect held. A relaxation stops, often at its first step in the second functional, once it is predicted to gain under 4 meV more in the first or 8 meV in the second, and that gain is counted. One that runs out of steps may have up to 50 meV left. The size correction (after Kumagai and Oba) uses a static permittivity taken as 33 to over 200 by axis. In our DFT code's perturbation theory with r²SCAN a polar vibration is too near zero in frequency to fix the permittivity, and that vibration is taken as real and very soft. That functional gives this crystal a direct gap of only 0.35 eV, so the permittivity is a rough one, from a coarse k-mesh that avoids the points of high symmetry. Of two sites it is on the one that is lowest at a charge of +2, by 0.27 eV in PBEsol. Its other charges were started only there, and on another site its levels may differ.", "Aligned by the mean electrostatic potential, HSE06's valence-band top lies 0.12 eV below r²SCAN+rVV10's, and its conduction-band bottom 0.12 eV above r²SCAN+rVV10's, whose gap is 0.29 eV with the supercell's settings. These values leave out spin–orbit coupling, which narrows the ground state's gap by 0.09 eV. Unless it is said below, a deep level stays put while those edges move, so its depth changes by that edge's shift.", "The level (+2/0) takes more than one electron at once (negative U), and there the charge +1 lies 0.22 eV higher by a hydrogen-like estimate.", "At a charge of +2, its 3 nearest As (at first 2.83 Å away) move about 0.25 Å outwards. At a charge of 0, its 3 nearest As (at first 2.83 Å away) move by up to 0.2 Å outwards and 0.3 Å inwards.", "These energies put the crystal 10 meV per atom above its competing phases of other formulas, which is within the functional's error, so it is taken as level with them, which narrows the chemical potentials' range or fixes them.", "No run was made at a negative charge, since the search stops where PBEsol shows no level of the defect's own for more electrons, so such a state isn't ruled out. That near the valence-band top, and at so high a charge, (+2/0) may not lie in the gap at all, given the error of the correction for the cell's size.", "The remaining notes are on the crystal's structure and ground state.", "The crystal lies 17 meV per atom above another structure of this formula, a measured one (COD 9017478) in space group C2/m, whose strongest bonds, judged by their lengths, form chains.", "In r²SCAN+rVV10, a gap as narrow as this crystal's is often half the real one, or less."]}, "run_times": {"this_property": ["Our DFT code, r²SCAN single point, 2 runs (5 atoms): 6 s (100 k-points) and 7 s (338 k-points) on 4 vCPUs (AMD EPYC).", "Our DFT code, r²SCAN single point with band energies, 5 runs (5 atoms): from 5 s (144 k-points, bands at 4 k-points) to 11 s (200 k-points, bands at 106 k-points) on 4 vCPUs (AMD EPYC), summing to 39 s.", "Our DFT code, HSE06 single point with band energies (5 atoms, 121 k-points, bands at 6 k-points): 69 s on 16 vCPUs (AMD EPYC).", "Our DFT code, r²SCAN DFPT permittivity and Born charges with their ground state (5 atoms, 64 k-points): 4.0 min on 4 vCPUs (AMD EPYC).", "Our DFT code, r²SCAN DFPT Γ-point phonons with their ground state (5 atoms, 64 k-points): 5.3 min on 4 vCPUs (AMD EPYC).", "pydefect, finite-size charge corrections, 6 runs: 2 to 3 s each on 4 vCPUs (Intel Xeon), summing to 15 s.", "Its runs, timed or not, include those on the perfect crystal, and any on an element, but not those behind its hull of competing phases."]}}